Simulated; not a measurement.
{"formula": "SrRh6SiBi3", "space_group": "P-6m2", "property": "plasma frequency and Fermi velocity", "method": {"name": "r²SCAN", "program": "The DFT code and BoltzTraP2 26.3.1", "known_error": "In our tests on 28 metals, its plasma frequencies missed the measured ones by 13% in the median and were mostly too high, most of all in the magnets Fe and FeSn, at 1.7 and 2.6 times the measured."}, "notes": ["BoltzTraP2 interpolated the bands from 228 irreducible k-points. The sums over the Fermi surface are at 300 K, without spin–orbit coupling. The plasma frequency is Drude's, unscreened. All electrons are taken to have one mean free path λ, which isn't calculated. Correlations that make electrons heavier are left out."], "structure": {"cell": {"a": 7.675, "c": 3.991}, "sites": [["Sr", "1a", 0, 0, 0], ["Rh", "3j", 0.5168, 0.4832, 0], ["Rh", "3k", 0.215, 0.785, 0.5], ["Si", "1c", "1/3", "2/3", 0], ["Bi", "3k", 0.8094, 0.1906, 0.5]], "relaxed_in": "r²SCAN", "starting_structure": "a calculated one from the Open Quantum Materials Database"}, "values": {"plasma_frequency_eV": 3.08, "rms_fermi_velocity_1e5_m_per_s": 4.46, "resistivity_times_mean_free_path_1e-16_ohm_m2": 24.1, "lowest_plasma_frequency_eV": 2.8, "highest_plasma_frequency_eV": 3.21, "resistivity_times_mean_free_path_along_best_axis_1e-16_ohm_m2": 22.2, "resistivity_times_mean_free_path_along_worst_axis_1e-16_ohm_m2": 29.1}, "ground_state": {"method": "r²SCAN", "program": "dft", "energy_above_hull_meV_per_atom": 34, "magnetic_order": "none"}, "notes_on_the_results": {"notes": ["The plasma frequency is 3.21 eV in the ab plane and 2.80 along c, with a root mean square of 3.08. On their own k-mesh, these sums have 0.34 states per eV and atom at the Fermi level.", "The resistivity times λ is 22.2 × 10⁻¹⁶ Ω m² in the ab plane and 29.1 along c, with a harmonic mean of 24.1."]}, "run_times": {"this_property": ["r²SCAN single point with band energies (11 atoms, 250 k-points, bands at 49 k-points): 31 s on 4 vCPUs (AMD EPYC).", "r²SCAN single point with band energies, 4 runs (11 atoms, 250 k-points): from 16 s (bands at 108 k-points) to 39 s (bands at 320 k-points) on 16 vCPUs (AMD EPYC), summing to 1.9 min.", "BoltzTraP2, band interpolation and Boltzmann transport, 3 runs (11 atoms, 5 bands): from 3 s (49 irreducible k-points) to 3 s (228 irreducible k-points) on 4 vCPUs (AMD EPYC), summing to 9 s.", "Together these used 32 vCPU-minutes."]}}